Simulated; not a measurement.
{"formula": "C13H18BrNO2", "space_group": "P-1", "property": "electric field gradients and quadrupole couplings", "method": {"name": "r²SCAN+rVV10", "program": "dft", "known_error": "In our tests on 74 crystals, 83 quadrupole couplings of various elements lay typically 10% from the measured ones, and within 25% four times in five, though small ones can be far off."}, "notes": ["The gradients are for atoms at rest. Vzz is the tensor's principal value of largest size. A coupling is the size of eQVzz/h, for the isotope's tabulated quadrupole moment Q (Stone, IAEA, INDC(NDS)-0833, 2021). A site's number counts its element's sites in the structure's order.", "Our tests had no ²H, and no ¹⁴N in a molecule. Where water or a CH₃, NH₃ or NH₄ group turns, a measured coupling is an average, and can be far smaller.", "The remaining notes are on the crystal's structure and ground state.", "In a crystal of molecules, the gap in r²SCAN+rVV10 was typically 35 to 45% narrower than by G₀W₀ in our tests."], "caution": "Some of these results are doubtful; see the notes after them.", "structure": {"cell": {"a": 5.469, "b": 7.281, "c": 16.75, "alpha": 92.09, "beta": 98.33, "gamma": 107.33}, "sites": [["C", "2i", 0.0042, 0.3252, 0.2169], ["C", "2i", 0.0178, 0.1662, 0.8225], ["C", "2i", 0.0445, 0.7288, 0.7059], ["C", "2i", 0.1561, 0.322, 0.3594], ["C", "2i", 0.1634, 0.8327, 0.3253], ["C", "2i", 0.2078, 0.6825, 0.9266], ["C", "2i", 0.2146, 0.7234, 0.8494], ["C", "2i", 0.2189, 0.9019, 0.2432], ["C", "2i", 0.2583, 0.4293, 0.2076], ["C", "2i", 0.4043, 0.9009, 0.3899], ["C", "2i", 0.4079, 0.4237, 0.3509], ["C", "2i", 0.447, 0.7329, 0.9888], ["C", "2i", 0.4551, 0.4768, 0.2741], ["H", "2i", 0.0088, 0.8845, 0.3435], ["H", "2i", 0.0256, 0.6122, 0.9471], ["H", "2i", 0.1111, 0.1596, 0.9494], ["H", "2i", 0.1037, 0.3228, 0.8261], ["H", "2i", 0.0902, 0.6747, 0.32], ["H", "2i", 0.1455, 0.0261, 0.0941], ["H", "2i", 0.1682, 0.102, 0.8118], ["H", "2i", 0.1834, 0.8098, 0.0829], ["H", "2i", 0.2397, 0.8081, 0.6976], ["H", "2i", 0.2919, 0.0601, 0.248], ["H", "2i", 0.3021, 0.4741, 0.1489], ["H", "2i", 0.3728, 0.8488, 0.2254], ["H", "2i", 0.3701, 0.8412, 0.4475], ["H", "2i", 0.4033, 0.7961, 0.8335], ["H", "2i", 0.3494, 0.4423, 0.7332], ["H", "2i", 0.4703, 0.0581, 0.4009], ["H", "2i", 0.4376, 0.5373, 0.5974], ["H", "2i", 0.4364, 0.143, 0.6289], ["O", "2i", 0.3335, 0.216, 0.0341], ["O", "2i", 0.4172, 0.7215, 0.0621], ["N", "2i", 0.0521, 0.8817, 0.0971], ["Br", "2i", 0.0829, 0.2514, 0.4635]], "relaxed_in": "r²SCAN+rVV10", "starting_structure": "a measured one from the Crystallography Open Database"}, "values": {"sites": {"C1": {"Vzz_1e21_V_per_m2": 2.8, "asymmetry": 0.24}, "C2": {"Vzz_1e21_V_per_m2": 3.34, "asymmetry": 0.15}, "C3": {"Vzz_1e21_V_per_m2": 2.44, "asymmetry": 0.11}, "C4": {"Vzz_1e21_V_per_m2": -3.51, "asymmetry": 0.61}, "C5": {"Vzz_1e21_V_per_m2": -0.5, "asymmetry": 0.8}, "C6": {"Vzz_1e21_V_per_m2": 2.85, "asymmetry": 0.43}, "C7": {"Vzz_1e21_V_per_m2": 3.35, "asymmetry": 0.48}, "C8": {"Vzz_1e21_V_per_m2": 0.48, "asymmetry": 0.96}, "C9": {"Vzz_1e21_V_per_m2": 3.24, "asymmetry": 0.2}, "C10": {"Vzz_1e21_V_per_m2": 0.54, "asymmetry": 0.28}, "C11": {"Vzz_1e21_V_per_m2": 2.65, "asymmetry": 0.23}, "C12": {"Vzz_1e21_V_per_m2": 3.66, "asymmetry": 0.24}, "C13": {"Vzz_1e21_V_per_m2": 3.03, "asymmetry": 0.15}, "H1": {"Vzz_1e21_V_per_m2": 2.71, "asymmetry": 0.02, "isotope": "2H", "quadrupole_coupling_size_MHz": 0.187, "highest_NQR_line_MHz": 0.142}, "H2": {"Vzz_1e21_V_per_m2": 2.78, "asymmetry": 0.07, "isotope": "2H", "quadrupole_coupling_size_MHz": 0.192, "highest_NQR_line_MHz": 0.147}, "H3": {"Vzz_1e21_V_per_m2": 1.99, "asymmetry": 0.05, "isotope": "2H", "quadrupole_coupling_size_MHz": 0.137, "highest_NQR_line_MHz": 0.105}, "H4": {"Vzz_1e21_V_per_m2": 2.69, "asymmetry": 0.08, "isotope": "2H", "quadrupole_coupling_size_MHz": 0.186, "highest_NQR_line_MHz": 0.143}, "H5": {"Vzz_1e21_V_per_m2": 2.73, "asymmetry": 0.02, "isotope": "2H", "quadrupole_coupling_size_MHz": 0.188, "highest_NQR_line_MHz": 0.142}, "H6": {"Vzz_1e21_V_per_m2": 2.87, "asymmetry": 0.04, "isotope": "2H", "quadrupole_coupling_size_MHz": 0.198, "highest_NQR_line_MHz": 0.15}, "H7": {"Vzz_1e21_V_per_m2": 2.73, "asymmetry": 0.07, "isotope": "2H", "quadrupole_coupling_size_MHz": 0.189, "highest_NQR_line_MHz": 0.145}, "H8": {"Vzz_1e21_V_per_m2": 2.04, "asymmetry": 0.07, "isotope": "2H", "quadrupole_coupling_size_MHz": 0.141, "highest_NQR_line_MHz": 0.108}, "H9": {"Vzz_1e21_V_per_m2": 2.86, "asymmetry": 0.08, "isotope": "2H", "quadrupole_coupling_size_MHz": 0.198, "highest_NQR_line_MHz": 0.152}, "H10": {"Vzz_1e21_V_per_m2": 2.69, "asymmetry": 0.02, "isotope": "2H", "quadrupole_coupling_size_MHz": 0.186, "highest_NQR_line_MHz": 0.141}, "H11": {"Vzz_1e21_V_per_m2": 2.72, "asymmetry": 0.08, "isotope": "2H", "quadrupole_coupling_size_MHz": 0.188, "highest_NQR_line_MHz": 0.145}, "H12": {"Vzz_1e21_V_per_m2": 2.67, "asymmetry": 0.03, "isotope": "2H", "quadrupole_coupling_size_MHz": 0.185, "highest_NQR_line_MHz": 0.14}, "H13": {"Vzz_1e21_V_per_m2": 2.82, "asymmetry": 0.03, "isotope": "2H", "quadrupole_coupling_size_MHz": 0.195, "highest_NQR_line_MHz": 0.147}, "H14": {"Vzz_1e21_V_per_m2": 2.83, "asymmetry": 0.05, "isotope": "2H", "quadrupole_coupling_size_MHz": 0.195, "highest_NQR_line_MHz": 0.149}, "H15": {"Vzz_1e21_V_per_m2": 2.9, "asymmetry": 0.06, "isotope": "2H", "quadrupole_coupling_size_MHz": 0.2, "highest_NQR_line_MHz": 0.153}, "H16": {"Vzz_1e21_V_per_m2": 2.8, "asymmetry": 0.02, "isotope": "2H", "quadrupole_coupling_size_MHz": 0.194, "highest_NQR_line_MHz": 0.146}, "H17": {"Vzz_1e21_V_per_m2": 2.84, "asymmetry": 0.07, "isotope": "2H", "quadrupole_coupling_size_MHz": 0.196, "highest_NQR_line_MHz": 0.151}, "H18": {"Vzz_1e21_V_per_m2": 2.81, "asymmetry": 0.02, "isotope": "2H", "quadrupole_coupling_size_MHz": 0.194, "highest_NQR_line_MHz": 0.147}, "O1": {"Vzz_1e21_V_per_m2": -11.5, "asymmetry": 0.75, "isotope": "17O", "quadrupole_coupling_size_MHz": 7.13, "highest_NQR_line_MHz": 1.97}, "O2": {"Vzz_1e21_V_per_m2": -13.3, "asymmetry": 0.46, "isotope": "17O", "quadrupole_coupling_size_MHz": 8.21, "highest_NQR_line_MHz": 2.37}, "N": {"Vzz_1e21_V_per_m2": 2.9, "asymmetry": 0.55, "isotope": "14N", "quadrupole_coupling_size_MHz": 1.43, "highest_NQR_line_MHz": 1.27}, "Br": {"Vzz_1e21_V_per_m2": 74.4, "asymmetry": 0.09, "Vzz_axis": "towards a neighbouring C", "isotope": "79Br", "quadrupole_coupling_size_MHz": 555, "highest_NQR_line_MHz": 278}}}, "ground_state": {"method": "r²SCAN+rVV10", "program": "dft", "energy_above_hull_meV_per_atom": 159, "magnetic_order": "none"}, "notes_on_the_results": {"notes": ["By Löwdin's projections, Br's p orbital along the axis of Vzz holds 1.20 electrons, and the two across it 1.94 each on average. These counts move charge from anions to cations, so they compare only between sites with like neighbours, and to about 0.03 electron. In our tests such counts followed large changes of a gradient, but not always those of about 10%.", "Where the asymmetry is near 1, Vzz's sign and axis say little."]}, "run_times": {"this_property": ["r²SCAN+rVV10 single point with electric field gradients (70 atoms, 70 k-points): 15 s on 16 vCPUs (AMD EPYC).", "r²SCAN+rVV10 single point (70 atoms, 70 k-points): 29 s on 16 vCPUs (AMD EPYC).", "Together these used 12 vCPU-minutes."]}}